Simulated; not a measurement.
{"formula": "Ce3NiSi3", "space_group": "Imm2", "property": "electric field gradients and quadrupole couplings", "method": {"name": "r²SCAN", "program": "our DFT code", "known_error": "In our tests on 74 crystals, none a known magnet or with a U, 83 quadrupole couplings lay typically 10% from the measured ones, but small ones can be far off, and in four salts with nearly degenerate d orbitals Fe's Mössbauer splittings were mostly 1.6 to 3 times too large."}, "notes": ["The gradients are for atoms at rest. Vzz is the tensor's principal value of largest size. A coupling is the size of eQVzz/h, for the isotope's tabulated quadrupole moment Q (Stone, IAEA, INDC(NDS)-0833, 2021). A site's number counts its element's sites in the structure's order.", "Spin–orbit coupling is left out, which can move the gradients at and beside Ce. In our tests it moved some heavy elements' by next to nothing, and Bi's in Bi₂Se₃ by over half.", "The gradient at Ni is less sure than the known error says. In our repeats of gradients over 0.3 × 10²¹ V/m² that passed our other checks, our DFT code's and VASP's sizes differed by over a quarter at 17 of 48 sites of Ni and 12 of 44 of Ir, against 4% of all others.", "The gradients are those of the magnetic state, whose order, uneven filling of the orbitals or slight distortion can give a site a gradient or an asymmetry that the structure's symmetry forbids. Where it makes a site's atoms differ, the largest is given. An NQR line leaves out the hyperfine field of that order, which would split it.", "The remaining notes are on the crystal's structure and ground state.", "r²SCAN leaves the 4f electron of trivalent Ce at the Fermi level, which can make an insulator a metal. A partly filled 4f shell has several states in r²SCAN, and a calculation can end in one that is up to 0.1 eV per atom above the lowest.", "r²SCAN can give a metal moments that are too large, or that the real one lacks, and can choose the wrong order."], "caution": "Some of these results are doubtful; see the notes after them.", "structure": {"cell": {"a": 4.024, "b": 4.261, "c": 17.99}, "sites": [["Ce", "2a", 0, 0, 0], ["Ce", "2a", 0, 0, 0.3674], ["Ce", "2b", 0, 0.5, 0.6792], ["Ni", "2b", 0, 0.5, 0.1141], ["Si", "2a", 0, 0, 0.5489], ["Si", "2a", 0, 0, 0.818], ["Si", "2b", 0, 0.5, 0.2389]], "relaxed_in": "r²SCAN", "starting_structure": "a calculated one from the Alexandria database"}, "values": {"sites": {"Ce1": {"Vzz_1e21_V_per_m2": null}, "Ce2": {"Vzz_1e21_V_per_m2": null}, "Ce3": {"Vzz_1e21_V_per_m2": null}, "Ni": {"Vzz_1e21_V_per_m2": 6.51, "asymmetry": 0.45, "Vzz_axis": "along b", "isotope": "61Ni", "quadrupole_coupling_size_MHz": 25.5, "highest_NQR_line_MHz": 13.2}, "Si1": {"Vzz_1e21_V_per_m2": -1.02, "asymmetry": 0.3}, "Si2": {"Vzz_1e21_V_per_m2": -2.47, "asymmetry": 0.85}, "Si3": {"Vzz_1e21_V_per_m2": 3.35, "asymmetry": 0.19}}}, "ground_state": {"method": "r²SCAN", "program": "our DFT code", "energy_above_hull_meV_per_atom": 19, "magnetic_order": "ferromagnetic", "kind_of_order_is_decided_in_this_method": false}, "notes_on_the_results": {"notes": ["In 10²¹ V/m², Vzz comes out as +8.8 (asymmetry 0.18) at Ce1, −2.2 (asymmetry 0.25) at Ce2 and −3.14 (asymmetry 0.97) at Ce3. That isn't given as a value, since the f shell may be partly filled, and this calculation can't be relied on for which of its orbitals are filled.", "By Löwdin's projections, Ni's d orbitals hold 8.84 electrons, and dxy + dx²−y² − (dxz + dyz)/2 − dz² is −0.05, with z along the axis of Vzz. These counts move charge from anions to cations, so they compare only between sites with like neighbours, and to about 0.03 electron. A positive imbalance makes Vzz more positive, but uneven p orbitals, which aren't counted, often outweigh it.", "At Si1, Si2 and Si3, a coarser mesh of k-points may change the gradient by up to a quarter, or by 0.04 × 10²¹ V/m² where it is small.", "Where the asymmetry is near 1, Vzz's sign and axis say little.", "The remaining notes are on the crystal's structure and ground state.", "Learned potentials relaxed some other structures of this formula and put them higher, and DFT didn't calculate them, so one may still be lower.", "The magnetic order is undecided, since the lowest states are too close to rank with confidence."]}, "run_times": {"this_property": ["Our DFT code, r²SCAN single point with electric field gradients, 2 runs (7 atoms, spin-polarised): 3.9 min (1,296 k-points) and 7.9 min (2,700 k-points) on 16 vCPUs (Intel Xeon).", "Our DFT code, r²SCAN single point (7 atoms, 576 k-points, spin-polarised): 1.8 min on 16 vCPUs (Intel Xeon).", "Together these used 3.6 vCPU-hours."]}}